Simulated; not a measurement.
{"formula": "CuTaF6", "space_group": "I4/m", "property": "orbital make-up of the electronic states", "method": {"name": "r²SCAN, with Löwdin's projections of the states", "program": "our DFT code", "known_error": "In our tests on 61 crystals, our DFT code and VASP agreed within 0.05 eV on a centre and 1 point on a share nine times in ten, but another choice of orbitals often changes a share by 10 to 60% of itself, and typically moves a centre by 0.1 eV, or by 0.3 for an early metal's d and 0.7 for a metal's p."}, "notes": ["Our DFT code projects the states on free atoms' orbitals, made orthogonal by Löwdin's method, and our own script averages over energy, so counts and shares are approximate.", "A shell's centre is the mean energy of the middle 80% of its filled states, over all its element's atoms, and its marks are the means around their 10% and 90% points. Its count includes its share of the bonds, so a formally empty shell has one too.", "What a shell has below the lowest energy that is counted, as in the 2s bands of N, O and F, is left out, so its count can be short.", "Energies are from the valence-band top, and states are counted down to −12 eV. A shell may have gaps between its marks, so its centre is a mean and needn't be a level. Weight in a distant band can pull a mark far out, and the centre too.", "The shares of the highest filled and the lowest empty state are means over any states that are degenerate with them. Those within 0.3 eV can differ, since a flatter band nearby can outweigh that state.", "The rest of the states lies in shells that aren't named, such as most elements' outer s, or in no orbital, as between the atoms. Most metals' empty p shells aren't projected on, so their neighbours' counts and shares take in part of that weight.", "These states are calculated without spin–orbit coupling, which would split Ta 5d.", "The remaining notes are on the crystal's structure and ground state.", "r²SCAN puts Cu's and Ag's filled d levels too high, so such a compound's gap is typically 1 to 2 eV too narrow, and can close.", "With spin–orbit coupling a gap in r²SCAN is usually too narrow, so it needn't be nearer the real one than the gap without."], "structure": {"cell": {"a": 5.615, "c": 8.192}, "sites": [["Cu", "2a", 0, 0, 0], ["Ta", "2b", 0, 0, 0.5], ["F", "4e", 0, 0, 0.2666], ["F", "8h", 0.2072, 0.3252, 0]], "relaxed_in": "r²SCAN", "starting_structure": "a calculated one, made by putting other elements into a structure from the Materials Project or the Crystallography Open Database and relaxing it with the learned potential PET-OMat"}, "values": {"filled_shells": {"Cu 3d": {"electrons_per_atom": 9.8, "centre_eV": -0.42, "lower_mark_eV": -0.9, "upper_mark_eV": -0.1}, "Ta 5d": {"electrons_per_atom": 2.1, "centre_eV": -8.49, "lower_mark_eV": -9.4, "upper_mark_eV": -5.7}, "F 2p": {"electrons_per_atom": 5.5, "centre_eV": -7.18, "lower_mark_eV": -9.0, "upper_mark_eV": -6.1}}, "shares_within_0.3_eV_of_the_valence_band_top_percent": {"Cu 3d": 93, "F 2p": 4, "Ta 5d": 2, "the rest": 2}, "shares_within_0.3_eV_of_the_conduction_band_bottom_percent": {"Ta 5d": 72, "F 2p": 21, "Cu 3d": 2, "the rest": 5}, "shares_of_the_highest_filled_state_percent": {"Cu 3d": 93, "F 2p": 6, "the rest": 1}, "shares_of_the_lowest_empty_state_percent": {"Ta 5d": 71, "F 2p": 21, "the rest": 8}}, "ground_state": {"method": "r²SCAN", "program": "our DFT code", "energy_above_hull_meV_per_atom": 67, "magnetic_order": "none"}, "notes_on_the_results": {"notes": ["The remaining notes are on the crystal's structure and ground state.", "The crystal's relaxation began in space group C2/m with 8 atoms in the primitive cell, and ended within 0.03 Å of the higher symmetry of space group I4/m."]}, "run_times": {"this_property": ["Our DFT code, r²SCAN single point with density of states (8 atoms, 6×6×6 k-mesh, 14×14×14 k-mesh for the density of states): 22 s on 16 vCPUs (AMD EPYC)."]}}